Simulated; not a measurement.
{"formula": "WSeS", "space_group": "P-3m1", "property": "point defect", "of": {"defect": "Nb on W's site"}, "method": {"name": "r²SCAN+rVV10 supercell at one k-point, searched from several starting structures in PBEsol, corrected for its size, and set against HSE06's band edges", "program": "VASP 6.6.1, with our DFT code for the band edges and the permittivity, and pydefect 0.10.1 for the correction", "known_error": "Twenty-four acceptors' levels were 0.26 eV from measured ones on average, and mostly too deep; formation energies were 0.5 eV off for Schottky and Frenkel pairs, nearly all in halides, and a like calculation of neutral oxygen vacancies was 0.8 eV off."}, "notes": ["Charges from +1 to −1 were calculated, in a supercell of 54 atoms whose images lie 9.7 Å apart. There, at one mean-value k-point, away from Γ, VASP relaxed nine defect structures with PBEsol, and then, with r²SCAN+rVV10, the best at each charge that the defect held. A relaxation stops, often at its first step in the second functional, once it is predicted to gain under 4 meV more in the first or 8 meV in the second, and that gain is counted. One that runs out of steps may have up to 50 meV left. The size correction (after Kumagai and Oba) uses a static permittivity of 5.9 to 14.1 by axis.", "Where Nb has a partly filled d or f shell, its levels are less sure, since r²SCAN misplaces such a shell.", "Only the nearest neighbours are listed, so longer bonds may be left out."], "caution": "Some of these results are doubtful; see the notes after them.", "structure": {"cell": {"a": 3.234, "c": 12.83}, "sites": [["W", "2d", "1/3", "2/3", 0.2402], ["Se", "2d", "1/3", "2/3", 0.6274], ["S", "2d", "1/3", "2/3", 0.879]], "relaxed_in": "r²SCAN+rVV10", "starting_structure": "a calculated one from the Materials Project"}, "values": {"host_band_gap_eV": 1.39, "stable_charges": [0, -1], "transition_levels": [{"charges": "0/-1", "above_valence_band_eV": 0.1, "below_conduction_band_eV": 1.29, "kind": "shallow acceptor"}], "formation_energy_with_fermi_level_at_valence_band_top_eV": {"0": 0.34, "-1": 0.43}, "formation_energy_with_fermi_level_in_mid_gap_eV": -0.26, "growth_for_these_energies": {"favours_the_defect": "most", "chemical_potentials_from_elements_at_0_K_eV": {"Nb": -1.89, "W": -0.7}, "in_equilibrium_with": ["the phases into which the crystal would decompose, in its place", "solid WS₂ from the Materials Project", "solid NbSe₂ from the Materials Project"]}}, "ground_state": {"method": "r²SCAN+rVV10", "program": "our DFT code", "energy_above_hull_meV_per_atom": 11, "magnetic_order": "none"}, "notes_on_the_results": {"notes": ["Aligned by the mean electrostatic potential, HSE06's valence-band top lies 0.21 eV below r²SCAN+rVV10's, and its conduction-band bottom 0.19 eV above r²SCAN+rVV10's, whose gap is 0.99 eV with the supercell's settings. These values leave out spin–orbit coupling, which narrows the ground state's gap by 0.05 eV. Unless it is said below, a deep level stays put while those edges move, so its depth changes by that edge's shift.", "The level (0/−1) is shallow: no deeper state of its hole was found by a search that began in PBEsol, and a hydrogen-like model with a calculated band mass of 0.79 free-electron masses binds it by roughly 0.097 eV.", "At a charge of −1, it has 3 S at 2.46 Å and 3 Se at 2.56 Å, where W had 3 S at 2.41 Å and 3 Se at 2.52 Å.", "These energies put the crystal 11 meV per atom above its competing phases of other formulas, which is within the functional's error, so it is taken as level with them, which narrows the chemical potentials' range or fixes them.", "With the Fermi level at the valence-band top, the formation energy is 0.57 eV at a charge of +1. By these runs that charge is never stable, and in a larger cell the defect may not keep it.", "With the Fermi level less than 0.96 eV below the conduction-band bottom its energy is below zero, so it would form until it had pushed the Fermi level back.", "The remaining notes are on the crystal's structure and ground state.", "Only estimates put some other structures of this formula higher, so one may still be lower. They rest on stored DFT results in VASP's r²SCAN+rVV10, shifted by a fit to the scale of our DFT code's r²SCAN+rVV10. Only the shift depends on structures that a learned potential relaxed.", "At its size, the gap in r²SCAN+rVV10 is typically 20 to 40% too narrow, by our tests, and can be under half the real one."]}, "run_times": {"this_property": ["Our DFT code, r²SCAN single point, 2 runs (6 atoms): 6 s (98 k-points) and 8 s (432 k-points) on 4 vCPUs (AMD EPYC).", "Our DFT code, r²SCAN single point with band energies, 4 runs (6 atoms): from 5 s (225 k-points, bands at 4 k-points) to 11 s (98 k-points, bands at 96 k-points) on 4 vCPUs (AMD EPYC), summing to 30 s.", "Our DFT code, HSE06 single point with band energies (6 atoms, 225 k-points, bands at 4 k-points): 71 s on 16 vCPUs (Intel Xeon).", "Our DFT code, r²SCAN DFPT Γ-point phonons, permittivity and Born charges with their ground state (6 atoms, 225 k-points, further k-points of its own for the field's response): 32 s on 4 vCPUs (AMD EPYC 9R45).", "pydefect, finite-size charge corrections, 9 runs: 2 to 3 s each on 4 vCPUs, summing to 20 s.", "Its runs, timed or not, include those on the perfect crystal, and any on an element, but not those behind its hull of competing phases."]}}